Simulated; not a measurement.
{"guest": "C", "face": "Ti₅Si₃(0001)", "about": "C on the face and between the atoms under it. That bears on whether it gathers at the face of a growing film of Ti5Si3, or is buried in it. The face was cut from the crystal with a = 7.44, c = 5.10 Å, with Si and Ti outermost. In r²SCAN+rVV10 a thinner clean slab has a lower magnetic state, which isn't used.", "coverage": "1 C atom in the cell, or 2.1 on each nm²", "method": "Plane-wave PAW DFT in VASP 6.6.1, with its usual datasets at 450 eV. rev-vdW-DF2 made the structures, from the proposals of the learned potential PET-MAD. RPBE, BEEF-vdW and r²SCAN+rVV10 are single points on those, with all lengths scaled to each one's own lattice. The face is an ideal one, in a small cell with no other defect, and energies are electronic unless they say otherwise. The slab is Ti28Si18, 12.8 Å thick with its lowest 16 atoms held, in a cell of 0.48 nm² by 26.3 Å. Its k-mesh is 3×3 for structures and 5×5 for energies, which are extrapolated from a Gaussian smearing of 0.2 eV, and have a dipole correction. The slab's runs have no spin, and each state was tested for a magnet from one start in rev-vdW-DF2. Against rev-vdW-DF2's, lengths are +1.1% in RPBE, +0.2% in BEEF-vdW, +0.0% in r²SCAN+rVV10. A depth is measured from the surface that a ball of radius 4 Å traces as it rolls over the film's nuclei. An atom is on the face where that is negative, shallow down to 2.15 Å, and deep from there to 4.3 Å.", "search": "PET-MAD relaxed 197 starts of the atom, on the face and under it, and found 18 minima that leave the other atoms on their sites. DFT relaxed the lowest few of each zone. A zone's state is the lowest that ended there. Any structure in which whole planes of the film had slid was set aside, even if lower, since these values are for the unfaulted film. PET-MAD then tried 20 bands between near minima, and 48 pushes of the atom. A top is the highest saddle that DFT converged on the lowest route that was found between two states, and was followed down on both sides. A route may begin at any site on the face whose depth is less than −0.8 Å, since moves along the face are taken to be easier. A lower state or route may exist, and a hop this near the face needn't have the bulk's barrier.", "known_errors": ["Our check against measurements, mostly quoted ones, had only lone atoms in pure metals, with no halogen and only two on a lattice site. It added the interstitials' zero-point energies. For the deepest H's energy against the enthalpy of solution in the bulk, in 14 cases (H), rev-vdW-DF2 was off by a mean 0.11 eV (24% of their mean size), and by 21% in the changes between them, which met our mark. The first figure is 42% in RPBE, 52% in BEEF-vdW and 23% in r²SCAN+rVV10. For the face's state against the deepest, beside the enthalpy of segregation, in 15 cases (C, S, Si and H), rev-vdW-DF2 was off by a mean 0.29 eV (23% of their mean size), and by 56% in the changes between them, which missed our mark. The first figure is 25% in RPBE, 25% in BEEF-vdW and 30% in r²SCAN+rVV10. Those on a lattice site were off by 0.70 eV (50%) and 0.75 eV (79%), against measurements that we had marked beforehand as weak.", "For the barriers against measured ones, most of which are of diffusion in the bulk and were set beside the inner hop's, in 15 cases (C, H, N and O), rev-vdW-DF2 was off by a mean 0.24 eV (18% of their mean size), and by 34% in the changes between them, which missed our mark. The first figure is 17% in RPBE, 19% in BEEF-vdW and 19% in r²SCAN+rVV10.", "In random samples, the differences between a case's states and tops moved by a mean 0.01 eV (1% of their mean size) and at most 0.10 eV, in 174 cases, with two more k-points each way in rev-vdW-DF2. Lone atoms' formation energies then moved by a mean 0.01 eV (1% of their mean size) and at most 0.14 eV, in 171 cases. The Bader charges' grid wasn't tested.", "Our DFT code, a second code with its own datasets, differed on the energies between states and tops by a mean 0.02 eV (1% of their mean size) and at most 0.14 eV, in 122 cases, and in r²SCAN+rVV10 by a mean 0.02 eV (1% of their mean size) and at most 0.15 eV, in 122 cases. It didn't repeat the formation energies.", "On lattice sites, a larger slab moved those differences in rev-vdW-DF2 by a mean 0.11 eV (13% of their mean size) and at most 0.53 eV, in 18 cases, and the formation energies by a mean 0.09 eV (5% of their mean size) and at most 0.59 eV, in 20 cases.", "Between the atoms, a larger slab moved those differences in rev-vdW-DF2 by a mean 0.08 eV (4% of their mean size) and at most 0.37 eV, in 9 cases, and the formation energies by a mean 0.05 eV (4% of their mean size) and at most 0.20 eV, in 9 cases.", "With three times the starts, on the same potential, 1 of 119 states and 1 of 15 tops were new or over 0.05 eV lower."], "states": {"on the face": {"formation_energy_eV": {"from": "CH4 less 2 H2, in the gas", "rev-vdW-DF2": 0.83, "RPBE": 1.25, "BEEF-vdW": 1.06, "r²SCAN+rVV10": 1.02, "range": "0.42 eV, 40% of their mean size", "signs": "agree"}, "in_rev-vdW-DF2": {"depth_Å": -0.35, "height_over_the_clean_face's_outermost_atoms_Å": -0.18, "nearest_neighbours_Å": {"Si": [1.92], "Ti": [1.95, 1.95, 2.06, 2.33]}, "bader_charge_e": -1.91, "largest_move_of_a_film_atom_Å": 0.81, "strain_energy_of_the_film_without_its_guests_on_the_structures_mesh_eV": 0.8, "wavenumbers_cm-1": "239 657 756", "it_and_its_neighbours_Å": "C 0.00 0.00 -0.18; Si -1.89 0.00 0.17; Ti -0.18 -1.93 0.02; Ti -0.18 1.93 0.02; Ti 2.04 0.00 -0.48; Ti -0.88 0.00 -2.33"}}, "shallow": {"formation_energy_eV": {"from": "CH4 less 2 H2, in the gas", "rev-vdW-DF2": -1.46, "RPBE": -0.8, "BEEF-vdW": -1.12, "r²SCAN+rVV10": -1.34, "range": "0.66 eV, 56% of their mean size", "signs": "agree"}, "energy_over_that_on_the_face_eV": {"rev-vdW-DF2": -2.29, "RPBE": -2.05, "BEEF-vdW": -2.18, "r²SCAN+rVV10": -2.36, "range": "0.31 eV, 14% of their mean size", "signs": "agree"}, "in_rev-vdW-DF2": {"depth_Å": 0.7, "height_over_the_clean_face's_outermost_atoms_Å": -1.32, "nearest_neighbours_Å": {"Ti": [2.09, 2.09, 2.09, 2.19, 2.19, 2.19]}, "bader_charge_e": -1.85, "largest_move_of_a_film_atom_Å": 0.12, "strain_energy_of_the_film_without_its_guests_on_the_structures_mesh_eV": 0.15, "wavenumbers_cm-1": "514 568 571", "it_and_its_neighbours_Å": "C 0.00 0.00 -1.32; Ti 1.77 0.00 -0.21; Ti -0.89 -1.54 -0.21; Ti -0.89 1.54 -0.21; Ti -1.79 0.00 -2.59; Ti 0.89 -1.55 -2.59; Ti 0.89 1.55 -2.59"}}, "deep": {"formation_energy_eV": {"from": "CH4 less 2 H2, in the gas", "rev-vdW-DF2": -1.25, "RPBE": -0.57, "BEEF-vdW": -0.91, "r²SCAN+rVV10": -1.11, "range": "0.68 eV, 71% of their mean size", "signs": "agree"}, "energy_over_that_on_the_face_eV": {"rev-vdW-DF2": -2.07, "RPBE": -1.82, "BEEF-vdW": -1.97, "r²SCAN+rVV10": -2.12, "range": "0.30 eV, 15% of their mean size", "signs": "agree"}, "in_rev-vdW-DF2": {"depth_Å": 3.2, "height_over_the_clean_face's_outermost_atoms_Å": -3.85, "nearest_neighbours_Å": {"Ti": [2.15, 2.15, 2.15, 2.17, 2.17, 2.17]}, "bader_charge_e": -1.82, "largest_move_of_a_film_atom_Å": 0.08, "strain_energy_of_the_film_without_its_guests_on_the_structures_mesh_eV": 0.17, "wavenumbers_cm-1": "525 540 541", "it_and_its_neighbours_Å": "C 0.00 0.00 -3.85; Ti 0.88 1.52 -2.61; Ti -1.76 0.00 -2.61; Ti 0.88 -1.52 -2.61; Ti -0.89 -1.54 -5.09; Ti 1.78 0.00 -5.09; Ti -0.89 1.54 -5.09"}}}, "barriers": {"rates": "By transition-state theory for one atom, at kT/h over the highest in free energy of the top and the two states, with no tunnelling or count of equivalent paths. Only that atom vibrates, harmonically and as in rev-vdW-DF2, with modes under 50 cm⁻¹ raised to that. At a top it has the two modes across its own motion.", "°C": [200, 300, 400], "from the face to the shallow state": "rev-vdW-DF2's band along the straight way found no saddle, so any is too slight for it to resolve. The barrier is then about the rise from the lower state to the higher, and the way back is nearly free.", "from the shallow state to the deep state": {"route": "PET-MAD's route has 1 saddle.", "inward": {"barrier_eV": {"rev-vdW-DF2": 3.6, "RPBE": 3.46, "BEEF-vdW": 3.58, "r²SCAN+rVV10": 3.82, "range": "0.36 eV, 10% of their mean size"}, "rev-vdW-DF2_zero_point_change_to_the_top_eV": -0.03, "rev-vdW-DF2_prefactor_at_300_°C_per_s": "8.5e+12", "log10_rate_constant_per_s": {"rev-vdW-DF2": [-25.2, -18.5, -13.8], "RPBE": [-23.7, -17.3, -12.8], "BEEF-vdW": [-25.0, -18.3, -13.7], "r²SCAN+rVV10": [-27.6, -20.5, -15.5], "range": [3.9, 3.2, 2.7]}}, "outward": {"barrier_eV": {"rev-vdW-DF2": 3.39, "RPBE": 3.23, "BEEF-vdW": 3.37, "r²SCAN+rVV10": 3.58, "range": "0.35 eV, 10% of their mean size"}, "rev-vdW-DF2_zero_point_change_to_the_top_eV": -0.02, "rev-vdW-DF2_prefactor_at_300_°C_per_s": "8.2e+12", "log10_rate_constant_per_s": {"rev-vdW-DF2": [-23.0, -16.7, -12.2], "RPBE": [-21.3, -15.3, -11.1], "BEEF-vdW": [-22.7, -16.5, -12.1], "r²SCAN+rVV10": [-25.1, -18.4, -13.7], "range": [3.8, 3.1, 2.6]}}, "top_in_rev-vdW-DF2": {"depth_Å": 1.8, "height_over_the_clean_face's_outermost_atoms_Å": -2.38, "nearest_neighbours_Å": {"Ti": [1.94, 1.94, 2.11, 2.14], "Si": [2.07]}, "bader_charge_e": -1.83, "largest_move_of_a_film_atom_Å": 0.55, "strain_energy_of_the_film_without_its_guests_on_the_structures_mesh_eV": 1.3, "wavenumbers_cm-1": "466 771", "it_and_its_neighbours_Å": "C 0.00 0.00 -2.38; Ti 0.23 1.92 -2.59; Ti 0.23 -1.92 -2.59; Si 2.06 0.00 -2.58; Ti -2.10 0.00 -2.58; Ti 0.74 0.00 -0.36"}, "minima_on_its_two_sides_in_rev-vdW-DF2": {"outer": {"is": "shallow", "depth_Å": 0.7, "eV_against_the_top_on_the_structures_mesh": -3.58}, "inner": {"is": "deep", "depth_Å": 3.2, "eV_against_the_top_on_the_structures_mesh": -3.36}}}}, "run_times": ["rev-vdW-DF2 single points on a crystal at several volumes in VASP (16 atoms): 1,258 s on 16 vCPUs (Intel Xeon).", "RPBE single points on a crystal at several volumes in VASP (16 atoms): 595 s on 16 vCPUs (AMD EPYC).", "BEEF-vdW single points on a crystal at several volumes in VASP (16 atoms): 1,285 s on 16 vCPUs (Intel Xeon).", "r²SCAN+rVV10 single points on a crystal at several volumes in VASP (16 atoms): 1,272 s on 16 vCPUs (Intel Xeon).", "a search with the learned potential PET-MAD, 8 runs (46 to 47 atoms): 4 to 1,315 s each on 16 vCPUs (AMD EPYC, Intel Xeon).", "rev-vdW-DF2 relaxation of a slab in VASP, with the learned potential PET-MAD choosing the steps, 8 runs (46 to 47 atoms): 322 to 988 s each on 16 vCPUs (AMD EPYC, Intel Xeon).", "rev-vdW-DF2 single point on a slab in VASP, with Bader's charges by critic2, 8 runs (46 to 47 atoms): 538 to 1,152 s each on 16 vCPUs (AMD EPYC, Intel Xeon).", "RPBE, BEEF-vdW and r²SCAN+rVV10 single points on a slab in VASP, 8 runs (46 to 47 atoms): 2,877 to 5,345 s each on 16 vCPUs (AMD EPYC, Intel Xeon).", "rev-vdW-DF2 test for spin in VASP (46 atoms): 6,282 s on 16 vCPUs (Intel Xeon).", "rev-vdW-DF2 test for spin, force constants of a guest, and single point without it in VASP, 7 runs (47 atoms): 1,827 to 8,033 s each on 16 vCPUs (Intel Xeon).", "rev-vdW-DF2 search for a saddle in VASP, with the learned potential PET-MAD choosing the steps, 4 runs (47 atoms): 819 to 1,133 s each on 16 vCPUs (AMD EPYC, Intel Xeon).", "rev-vdW-DF2 relaxations from a saddle's two sides in VASP, with the learned potential PET-MAD choosing the steps, 3 runs (47 atoms): 927 to 3,713 s each on 16 vCPUs (AMD EPYC, Intel Xeon).", "rev-vdW-DF2 band between two minima in VASP, with the learned potential PET-MAD choosing the steps, 2 runs (47 atoms): 2,921 to 2,946 s each on 32 vCPUs (AMD EPYC).", "rev-vdW-DF2 relaxation of a molecule, and its single points in four functionals, in VASP, 2 runs (2 to 5 atoms): 132 to 153 s each on 16 vCPUs (AMD EPYC)."]}